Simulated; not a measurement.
{"formula": "ScPt2", "space_group": "Pnma", "property": "relaxed structure and formation energy", "method": {"name": "r²SCAN", "program": "our DFT code", "known_error": "On alloys and other crystals with few anions or none in our tests, it missed measured formation enthalpies by 0.05 eV per atom and volumes by 1.5% on average. Its competing phases and elements may have used any of our builds. Put on one zero, their energies agreed within 0.13 meV per atom in nine of ten, but about one magnetic run in fifty ended in another state."}, "notes": ["A learned potential took the relaxation's first steps, and DFT finished it. No distortion of lower symmetry was looked for, except any that an order of spins or orbitals brings, so the crystal may be unstable against one.", "The values with spin–orbit coupling rest on a further run, with no atom moved. All the others leave it out. In our tests on six compounds, our DFT code and VASP differed by 0.01 eV per atom on average in the coupling's effect on the formation energy.", "The hull is built from a list of measured and predicted phases of these elements, in the same method. Most of those were relaxed by a learned potential and then loosely by DFT, which in a few left the potential's cell as it was.", "In our tests the cohesive energies of 22 transition metals missed by 0.4 eV per atom on average, and a compound carries its elements' errors in proportion.", "The states at the Fermi level are averaged over about 0.1 eV.", "A label such as Pt1 counts that element's sites, in the structure's order.", "The formation energy is relative to hcp Sc (ferromagnetic in r²SCAN, unlike the real metal; the moments lower that metal by about 40 meV per Sc atom) and fcc Pt."], "structure": {"cell": {"a": 5.598, "b": 4.077, "c": 8.624}, "sites": [["Sc", "4c", 0.1532, 0.25, 0.104], ["Pt", "4c", 0.1058, 0.25, 0.7633], ["Pt", "4c", 0.1395, 0.25, 0.425]], "relaxed_in": "r²SCAN", "before_relaxation": {"source": "a calculated one from the Alexandria database", "space_group": "Pnma", "cell": {"a": 5.637, "b": 4.1, "c": 8.69}, "sites": [["Sc", "4c", 0.1529, 0.25, 0.104], ["Pt", "4c", 0.1056, 0.25, 0.7629], ["Pt", "4c", 0.1403, 0.25, 0.4251]]}}, "values": {"formation_energy_eV_per_atom": -1.183, "energy_above_hull_meV_per_atom": 35, "cohesive_energy_eV_per_atom": 6.31, "band_gap_eV": 0.0, "states_at_fermi_level_per_eV_per_atom": 0.34, "unenhanced_sommerfeld_coefficient_mJ_per_K2_per_mol_of_atoms": 0.8, "density_g_per_cm3": 14.68, "volume_Å3_per_atom": 16.4, "magnetic_order": "none", "formation_energy_with_spin_orbit_eV_per_atom": -1.144, "band_gap_with_spin_orbit_eV": 0.0, "states_at_fermi_level_with_spin_orbit_per_eV_per_atom": 0.35, "dimensions_of_bonding": 3, "is_polar": false, "nearest_neighbours_Å": {"Sc–Pt": 2.73}, "neighbours": {"Sc": "10 Pt at 2.73 to 2.95 Å and 2 Sc at 3.21 Å [cuboctahedron]", "Pt1": "5 Sc (2 at 2.75, 2 at 2.80 and 1 at 2.95 Å) and 7 Pt at 2.81 to 2.95 Å [cuboctahedron]", "Pt2": "5 Sc at 2.73 to 2.89 Å and 7 Pt at 2.85 to 2.95 Å [cuboctahedron]"}, "lowest_mixture_of_other_formulas": [{"formula": "ScPt3", "space_group": "Pm-3m", "share_of_atoms": 0.533, "formation_energy_eV_per_atom": -1.119, "structure_is_from": "the Materials Project"}, {"formula": "Sc3Pt4", "space_group": "R-3", "share_of_atoms": 0.467, "formation_energy_eV_per_atom": -1.272, "structure_is_by_analogy": true}], "energy_above_that_mixture_meV_per_atom": 8}, "measured": ["Measured on ScPt2 (Laves, Fd-3m): band gap 0 eV (a metal, no gap)."], "notes_on_the_results": {"notes": ["The crystal lies 35 meV per atom above another structure of this formula, one from Alexandria in space group I4_1/amd. That structure has a formation energy of −1.218 eV per atom and 16.3 Å³ per atom, and is listed with 12 atoms in its primitive cell. On its own mesh of k-points, that structure's gap is zero in r²SCAN.", "No lower state came from starting with parallel spins."]}, "run_times": {"relaxation_and_ground_state": ["The learned potential PET-MAD, first guess at the structure, which DFT may not use (12 atoms): 18 s on 4 vCPUs (AMD EPYC).", "Our DFT code, r²SCAN single point, 5 runs (12 atoms): from 9 s (168 k-points, light settings) to 19 s (432 k-points) on 4 vCPUs (AMD EPYC), summing to 69 s.", "Our DFT code, r²SCAN relaxation (12 atoms, 210 k-points, 5 steps): 21 s on 16 vCPUs (Intel Xeon).", "Our DFT code, r²SCAN single point with band energies (12 atoms, 210 k-points, bands at 225 k-points): 9 s on 16 vCPUs (AMD EPYC).", "Our DFT code, r²SCAN single point with density of states (12 atoms, 108 k-points, 864-point k-mesh for the density of states): 8 s on 16 vCPUs (AMD EPYC).", "Our DFT code, r²SCAN+SOC single point with density of states (12 atoms, 108 k-points, 864-point k-mesh for the density of states): 87 s on 16 vCPUs (Intel Xeon).", "Together these used 39 vCPU-minutes."]}}